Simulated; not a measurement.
{"series": "Sb on Ge in Si₃Ge", "what_changes": "the dopant's concentration, and with it the shape of its ordered array", "about": "These values are gathered from the members' own records, and the series may have further members that aren't given here. A pair of members is compared in the methods that have both. The methods disagree on it if two put it in opposite orders, each by more than any stated margin, and it's otherwise too close to tell if one is within that margin. Signs are counted likewise. A percentage is null where the mean size is within the margin. Agreement between methods doesn't show that they're right.", "quantities": [{"quantity": "free electrons for each dopant, with holes negative", "methods_and_checks": ["Plane-wave PAW calculations in VASP 6.6.1 (our patched build) of ordered supercells with the undoped lattice, on r²SCAN's structures (with rVV10 in a layered host), with no spin–orbit coupling. Our own script unfolds their bands onto the host's."], "members": [{"member": "1.56% of the Ge sites (1.9×10²⁰ cm⁻³)", "r²SCAN": 1.0, "TASK": 1.0, "LAK": 1.0}, {"member": "2.08% of the Ge sites (2.5×10²⁰ cm⁻³)", "r²SCAN": 1.0, "TASK": 1.0, "LAK": 1.0}, {"member": "3.12% of the Ge sites (3.8×10²⁰ cm⁻³)", "HSE06": 1.0, "r²SCAN": 1.0, "TASK": 1.0, "LAK": 1.0}, {"member": "6.25% of the Ge sites (7.5×10²⁰ cm⁻³)", "HSE06": 1.0, "r²SCAN": 1.0, "TASK": 1.0, "LAK": 1.0}, {"member": "12.5% of the Ge sites (1.5×10²¹ cm⁻³)", "HSE06": 1.0, "r²SCAN": 1.0, "TASK": 1.0, "LAK": 1.0}], "agreement": {"margin": 0.15, "all methods": {"on_each_member's_sign": {"agree": 5, "disagree": 0}, "on_each_pair's_order": {"agree": 0, "disagree": 0, "too_close_to_tell": 10}}, "TASK against r²SCAN": {"on_each_member's_sign": {"agree": 5, "disagree": 0}, "on_each_pair's_order": {"agree": 0, "disagree": 0, "too_close_to_tell": 10}, "mean_difference": 0.0, "mean_absolute_difference_as_percent_of_the_mean_size": 0.0, "mean_absolute_difference_in_changes_between_members_as_percent_of_their_mean_size": null}, "LAK against r²SCAN": {"on_each_member's_sign": {"agree": 5, "disagree": 0}, "on_each_pair's_order": {"agree": 0, "disagree": 0, "too_close_to_tell": 10}, "mean_difference": 0.0, "mean_absolute_difference_as_percent_of_the_mean_size": 0.0, "mean_absolute_difference_in_changes_between_members_as_percent_of_their_mean_size": null}, "HSE06 against r²SCAN": {"on_each_member's_sign": {"agree": 3, "disagree": 0}, "on_each_pair's_order": {"agree": 0, "disagree": 0, "too_close_to_tell": 3}, "mean_difference": 0.0, "mean_absolute_difference_as_percent_of_the_mean_size": 0.0, "mean_absolute_difference_in_changes_between_members_as_percent_of_their_mean_size": null}}}, {"quantity": "the change in the gap between the host's band edges, at the undoped lattice, in eV", "methods_and_checks": ["Plane-wave PAW calculations in VASP 6.6.1 (our patched build) of ordered supercells with the undoped lattice, on r²SCAN's structures (with rVV10 in a layered host), with no spin–orbit coupling. Our own script unfolds their bands onto the host's. None of these functionals has the carriers' dynamical screening, which narrows a real doped crystal's gap, and only the hybrid has part of their exchange. The gap's narrowing by carriers missed our check: for Si in β-Ga₂O₃ and Zn in GaAs, HSE06 gave only about 12% of that inferred from measurements, and the meta-GGAs about 5%. For 11 isovalent dopants in tetrahedral hosts and In₂O₃, HSE06's change of gap, with the lattice free, always had the measured sign, and a median error of 0.02 eV, or 18% (15 to 34% in the meta-GGAs). It missed our check on the differences between one host's dopants. The array's shape matters. For 147 dopants in two shapes of cell, scaled to one concentration, r²SCAN's change of gap differed by a median of 0.012 eV (28% of it), and for one in ten by over 0.04 eV, or more than its own size. The edges are the host's own, at Γ and at M, and each is the mean of any states that the dopant splits, at one k-point of the cell. Its own states, a split-off one or another valley may lie further into the gap."], "members": [{"member": "1.56% of the Ge sites (1.9×10²⁰ cm⁻³)", "r²SCAN": -0.028, "TASK": -0.041, "LAK": -0.031}, {"member": "2.08% of the Ge sites (2.5×10²⁰ cm⁻³)", "r²SCAN": -0.034, "TASK": -0.05, "LAK": -0.038}, {"member": "3.12% of the Ge sites (3.8×10²⁰ cm⁻³)", "HSE06": -0.068, "r²SCAN": -0.046, "TASK": -0.068, "LAK": -0.05}, {"member": "6.25% of the Ge sites (7.5×10²⁰ cm⁻³)", "HSE06": -0.107, "r²SCAN": -0.065, "TASK": -0.1, "LAK": -0.071}, {"member": "12.5% of the Ge sites (1.5×10²¹ cm⁻³)", "HSE06": -0.19, "r²SCAN": -0.123, "TASK": -0.183, "LAK": -0.133}], "agreement": {"margin": 0.01, "all methods": {"on_each_member's_sign": {"agree": 5, "disagree": 0}, "on_each_pair's_order": {"agree": 9, "disagree": 0, "too_close_to_tell": 1}}, "TASK against r²SCAN": {"on_each_member's_sign": {"agree": 5, "disagree": 0}, "on_each_pair's_order": {"agree": 9, "disagree": 0, "too_close_to_tell": 1}, "mean_difference": -0.0292, "mean_absolute_difference_as_percent_of_the_mean_size": 49.3, "mean_absolute_difference_in_changes_between_members_as_percent_of_their_mean_size": 51.1}, "LAK against r²SCAN": {"on_each_member's_sign": {"agree": 5, "disagree": 0}, "on_each_pair's_order": {"agree": 9, "disagree": 0, "too_close_to_tell": 1}, "mean_difference": -0.0054, "mean_absolute_difference_as_percent_of_the_mean_size": 9.1, "mean_absolute_difference_in_changes_between_members_as_percent_of_their_mean_size": 7.2}, "HSE06 against r²SCAN": {"on_each_member's_sign": {"agree": 3, "disagree": 0}, "on_each_pair's_order": {"agree": 3, "disagree": 0}, "mean_difference": -0.0437, "mean_absolute_difference_as_percent_of_the_mean_size": 56.0, "mean_absolute_difference_in_changes_between_members_as_percent_of_their_mean_size": 58.4}}}, {"quantity": "the Fermi level's depth into the conduction band, in eV", "methods_and_checks": ["Plane-wave PAW calculations in VASP 6.6.1 (our patched build) of ordered supercells with the undoped lattice, on r²SCAN's structures (with rVV10 in a layered host), with no spin–orbit coupling. Our own script unfolds their bands onto the host's. The rise of the absorption edge, or of the Fermi level over the valence edge, missed our check: for 10 donors in oxides and GaN, HSE06's was always above the measured one, by a median of 0.24 eV, or 82%, and the meta-GGAs' by 0.23 to 0.29 eV. It had the right order in 39 of the 41 pairs of one lab's samples that differ by over 0.05 eV. Between two shapes of cell, for 120 donors and acceptors in r²SCAN, the dopant's effect on the Fermi level differed by a median of 0.006 eV (2% of its depth), and for one in ten by over 0.04 eV (9%). Its effect on the mass differed by under 4% of the mass for nine in ten."], "members": [{"member": "1.56% of the Ge sites (1.9×10²⁰ cm⁻³)", "r²SCAN": 0.233, "TASK": 0.277, "LAK": 0.209}, {"member": "2.08% of the Ge sites (2.5×10²⁰ cm⁻³)", "r²SCAN": 0.257, "TASK": 0.302, "LAK": 0.229}, {"member": "3.12% of the Ge sites (3.8×10²⁰ cm⁻³)", "HSE06": 0.312, "r²SCAN": 0.307, "TASK": 0.359, "LAK": 0.276}, {"member": "6.25% of the Ge sites (7.5×10²⁰ cm⁻³)", "HSE06": 0.471, "r²SCAN": 0.454, "TASK": 0.531, "LAK": 0.421}, {"member": "12.5% of the Ge sites (1.5×10²¹ cm⁻³)", "HSE06": 0.638, "r²SCAN": 0.612, "TASK": 0.71, "LAK": 0.575}], "agreement": {"margin": 0.03, "all methods": {"on_each_member's_sign": {"agree": 5, "disagree": 0}, "on_each_pair's_order": {"agree": 9, "disagree": 0, "too_close_to_tell": 1}}, "TASK against r²SCAN": {"on_each_member's_sign": {"agree": 5, "disagree": 0}, "on_each_pair's_order": {"agree": 9, "disagree": 0, "too_close_to_tell": 1}, "mean_difference": 0.0632, "mean_absolute_difference_as_percent_of_the_mean_size": 17.0, "mean_absolute_difference_in_changes_between_members_as_percent_of_their_mean_size": 14.7}, "LAK against r²SCAN": {"on_each_member's_sign": {"agree": 5, "disagree": 0}, "on_each_pair's_order": {"agree": 9, "disagree": 0, "too_close_to_tell": 1}, "mean_difference": -0.0306, "mean_absolute_difference_as_percent_of_the_mean_size": 8.2, "mean_absolute_difference_in_changes_between_members_as_percent_of_their_mean_size": 3.2}, "HSE06 against r²SCAN": {"on_each_member's_sign": {"agree": 3, "disagree": 0}, "on_each_pair's_order": {"agree": 3, "disagree": 0}, "mean_difference": 0.016, "mean_absolute_difference_as_percent_of_the_mean_size": 3.5, "mean_absolute_difference_in_changes_between_members_as_percent_of_their_mean_size": 6.9}}}, {"quantity": "the electrons' optical mass, in free electron masses", "methods_and_checks": ["Plane-wave PAW calculations in VASP 6.6.1 (our patched build) of ordered supercells with the undoped lattice, on r²SCAN's structures (with rVV10 in a layered host), with no spin–orbit coupling. Our own script unfolds their bands onto the host's. The masses missed our check against measured plasma energies: for 10 pairs of host and dopant, HSE06's median error was 32%, and the meta-GGAs' 19 to 34%. In HSE06, Mo in In₂O₃ got no mass, and counts as a miss. P in Ge was within 1%, Sn in In₂O₃ about 10% too light, C in GaAs 45% too heavy, and Nb in SrTiO₃ 65% too light. Two labs' masses for Al in ZnO themselves differ by a factor of 1.8. Between two shapes of cell, for 120 donors and acceptors in r²SCAN, the dopant's effect on the Fermi level differed by a median of 0.006 eV (2% of its depth), and for one in ten by over 0.04 eV (9%). Its effect on the mass differed by under 4% of the mass for nine in ten."], "members": [{"member": "1.56% of the Ge sites (1.9×10²⁰ cm⁻³)", "r²SCAN": 0.449, "TASK": 0.442, "LAK": 0.442}, {"member": "2.08% of the Ge sites (2.5×10²⁰ cm⁻³)", "r²SCAN": 0.432, "TASK": 0.441, "LAK": 0.447}, {"member": "3.12% of the Ge sites (3.8×10²⁰ cm⁻³)", "HSE06": 0.413, "r²SCAN": 0.428, "TASK": 0.425, "LAK": 0.437}, {"member": "6.25% of the Ge sites (7.5×10²⁰ cm⁻³)", "HSE06": 0.426, "r²SCAN": 0.442, "TASK": 0.43, "LAK": 0.454}, {"member": "12.5% of the Ge sites (1.5×10²¹ cm⁻³)", "HSE06": 0.431, "r²SCAN": 0.455, "TASK": 0.444, "LAK": 0.467}], "agreement": {"margin": 0.04, "all methods": {"on_each_member's_sign": {"agree": 5, "disagree": 0}, "on_each_pair's_order": {"agree": 0, "disagree": 0, "too_close_to_tell": 10}}, "TASK against r²SCAN": {"on_each_member's_sign": {"agree": 5, "disagree": 0}, "on_each_pair's_order": {"agree": 0, "disagree": 0, "too_close_to_tell": 10}, "mean_difference": -0.0048, "mean_absolute_difference_as_percent_of_the_mean_size": 1.9, "mean_absolute_difference_in_changes_between_members_as_percent_of_their_mean_size": null}, "LAK against r²SCAN": {"on_each_member's_sign": {"agree": 5, "disagree": 0}, "on_each_pair's_order": {"agree": 0, "disagree": 0, "too_close_to_tell": 10}, "mean_difference": 0.0082, "mean_absolute_difference_as_percent_of_the_mean_size": 2.5, "mean_absolute_difference_in_changes_between_members_as_percent_of_their_mean_size": null}, "HSE06 against r²SCAN": {"on_each_member's_sign": {"agree": 3, "disagree": 0}, "on_each_pair's_order": {"agree": 0, "disagree": 0, "too_close_to_tell": 3}, "mean_difference": -0.0183, "mean_absolute_difference_as_percent_of_the_mean_size": 4.2, "mean_absolute_difference_in_changes_between_members_as_percent_of_their_mean_size": null}}}, {"quantity": "the electrons' optical mass over that of the undoped host's rigid bands with as many, less one, in %", "methods_and_checks": ["Plane-wave PAW calculations in VASP 6.6.1 (our patched build) of ordered supercells with the undoped lattice, on r²SCAN's structures (with rVV10 in a layered host), with no spin–orbit coupling. Our own script unfolds their bands onto the host's. Between two shapes of cell, for 120 donors and acceptors in r²SCAN, the dopant's effect on the Fermi level differed by a median of 0.006 eV (2% of its depth), and for one in ten by over 0.04 eV (9%). Its effect on the mass differed by under 4% of the mass for nine in ten."], "members": [{"member": "1.56% of the Ge sites (1.9×10²⁰ cm⁻³)", "r²SCAN": 0.0, "TASK": -1.0, "LAK": 0.0}, {"member": "2.08% of the Ge sites (2.5×10²⁰ cm⁻³)", "r²SCAN": -1.0, "TASK": -1.0, "LAK": 0.0}, {"member": "3.12% of the Ge sites (3.8×10²⁰ cm⁻³)", "HSE06": -2.0, "r²SCAN": -1.0, "TASK": -1.0, "LAK": 0.0}, {"member": "6.25% of the Ge sites (7.5×10²⁰ cm⁻³)", "HSE06": -1.0, "r²SCAN": 0.0, "TASK": 0.0, "LAK": 0.0}, {"member": "12.5% of the Ge sites (1.5×10²¹ cm⁻³)", "HSE06": -3.0, "r²SCAN": -1.0, "TASK": -2.0, "LAK": -1.0}], "agreement": {"margin": 8.0, "all methods": {"on_each_member's_sign": {"agree": 0, "disagree": 0, "too_close_to_tell": 5}, "on_each_pair's_order": {"agree": 0, "disagree": 0, "too_close_to_tell": 10}}, "TASK against r²SCAN": {"on_each_member's_sign": {"agree": 0, "disagree": 0, "too_close_to_tell": 5}, "on_each_pair's_order": {"agree": 0, "disagree": 0, "too_close_to_tell": 10}, "mean_difference": -0.4, "mean_absolute_difference_as_percent_of_the_mean_size": null, "mean_absolute_difference_in_changes_between_members_as_percent_of_their_mean_size": null}, "LAK against r²SCAN": {"on_each_member's_sign": {"agree": 0, "disagree": 0, "too_close_to_tell": 5}, "on_each_pair's_order": {"agree": 0, "disagree": 0, "too_close_to_tell": 10}, "mean_difference": 0.4, "mean_absolute_difference_as_percent_of_the_mean_size": null, "mean_absolute_difference_in_changes_between_members_as_percent_of_their_mean_size": null}, "HSE06 against r²SCAN": {"on_each_member's_sign": {"agree": 0, "disagree": 0, "too_close_to_tell": 3}, "on_each_pair's_order": {"agree": 0, "disagree": 0, "too_close_to_tell": 3}, "mean_difference": -1.33, "mean_absolute_difference_as_percent_of_the_mean_size": null, "mean_absolute_difference_in_changes_between_members_as_percent_of_their_mean_size": null}}}, {"quantity": "the change in the gap once the lattice is free, in eV", "methods_and_checks": ["Plane-wave PAW calculations in VASP 6.6.1 (our patched build) of ordered supercells with the undoped lattice, on r²SCAN's structures (with rVV10 in a layered host), with no spin–orbit coupling. Our own script unfolds their bands onto the host's. None of these functionals has the carriers' dynamical screening, which narrows a real doped crystal's gap, and only the hybrid has part of their exchange. The gap's narrowing by carriers missed our check: for Si in β-Ga₂O₃ and Zn in GaAs, HSE06 gave only about 12% of that inferred from measurements, and the meta-GGAs about 5%. For 11 isovalent dopants in tetrahedral hosts and In₂O₃, HSE06's change of gap, with the lattice free, always had the measured sign, and a median error of 0.02 eV, or 18% (15 to 34% in the meta-GGAs). It missed our check on the differences between one host's dopants. The array's shape matters. For 147 dopants in two shapes of cell, scaled to one concentration, r²SCAN's change of gap differed by a median of 0.012 eV (28% of it), and for one in ten by over 0.04 eV, or more than its own size. The edges are the host's own, at Γ and at M, and each is the mean of any states that the dopant splits, at one k-point of the cell. Its own states, a split-off one or another valley may lie further into the gap. To that is added the undoped host's change of gap, in r²SCAN, under the strain that would free the doped cell."], "members": [{"member": "3.12% of the Ge sites (3.8×10²⁰ cm⁻³)", "HSE06": -0.07, "r²SCAN": -0.048, "TASK": -0.07, "LAK": -0.052}, {"member": "6.25% of the Ge sites (7.5×10²⁰ cm⁻³)", "HSE06": -0.104, "r²SCAN": -0.062, "TASK": -0.097, "LAK": -0.067}, {"member": "12.5% of the Ge sites (1.5×10²¹ cm⁻³)", "HSE06": -0.176, "r²SCAN": -0.11, "TASK": -0.169, "LAK": -0.119}], "agreement": {"margin": 0.01, "all methods": {"on_each_member's_sign": {"agree": 3, "disagree": 0}, "on_each_pair's_order": {"agree": 3, "disagree": 0}}, "r²SCAN against HSE06": {"on_each_member's_sign": {"agree": 3, "disagree": 0}, "on_each_pair's_order": {"agree": 3, "disagree": 0}, "mean_difference": 0.0433, "mean_absolute_difference_as_percent_of_the_mean_size": 37.1, "mean_absolute_difference_in_changes_between_members_as_percent_of_their_mean_size": 41.5}, "TASK against HSE06": {"on_each_member's_sign": {"agree": 3, "disagree": 0}, "on_each_pair's_order": {"agree": 3, "disagree": 0}, "mean_difference": 0.00467, "mean_absolute_difference_as_percent_of_the_mean_size": 4.0, "mean_absolute_difference_in_changes_between_members_as_percent_of_their_mean_size": 6.6}, "LAK against HSE06": {"on_each_member's_sign": {"agree": 3, "disagree": 0}, "on_each_pair's_order": {"agree": 3, "disagree": 0}, "mean_difference": 0.0373, "mean_absolute_difference_as_percent_of_the_mean_size": 32.0, "mean_absolute_difference_in_changes_between_members_as_percent_of_their_mean_size": 36.8}}}, {"quantity": "the lattice's mean linear strain over the dopants' density, in Å³", "methods_and_checks": ["r²SCAN in VASP 6.6.1 (our patched build): the stress of an ordered supercell, relaxed at the undoped lattice, over the host's stiffness. Against measured lattices, for 17 dopants in Si, Ge, diamond, GaAs, GaSb and two oxides, the median error in the strain over the dopants' density was 0.25 Å³, or 9%, with every sign right, which passed our check. In those oxides, Nb's in SrTiO₃ was 1% too large, and Sn's in In₂O₃ 37% too small. It has no layered host. "], "members": [{"member": "3.12% of the Ge sites (3.8×10²⁰ cm⁻³)", "r²SCAN": 2.52}, {"member": "6.25% of the Ge sites (7.5×10²⁰ cm⁻³)", "r²SCAN": 2.55}, {"member": "12.5% of the Ge sites (1.5×10²¹ cm⁻³)", "r²SCAN": 2.61}]}]}